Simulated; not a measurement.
{"formula": "Sr4Bi6O19", "space_group": "I23", "property": "effective masses", "method": {"name": "r²SCAN without spin–orbit coupling or phonons, as the bare bands' conductivity masses, averaged over each edge's carriers at 300 K", "program": "The DFT code and BoltzTraP2 26.3.1"}, "notes": ["The distance to the next band is the least at one k-point, among the states within 0.1 eV of the edge.", "Spin–orbit coupling on its heavy atoms can change the masses markedly."], "caution": "Some of these results are doubtful; see the notes after them.", "values": {"electron_mass_mₑ": 0.4, "electron_density_of_states_mass_mₑ": 0.38, "effective_density_of_conduction_states_at_300_K_per_cm3": 6e+18, "conduction_bottom_at": "Γ", "distance_to_the_next_conduction_band_eV": 1.77, "hole_mass_mₑ": 35, "hole_density_of_states_mass_mₑ": 37, "effective_density_of_valence_states_at_300_K_per_cm3": 5.5e+21, "valence_top_at": "H", "distance_to_the_next_valence_band_eV": 0.0}, "structure": {"cell": {"a": 9.717}, "sites": [["Sr", "8c", 0.1433, 0.1433, 0.1433], ["Bi", "12e", 0.1665, 0.5, 0], ["O", "2a", 0, 0, 0], ["O", "12d", 0.3574, 0, 0], ["O", "24f", 0.0087, 0.2845, 0.6783]], "relaxed_in": "r²SCAN", "starting_structure": "a calculated one from the Alexandria database"}, "ground_state": {"method": "r²SCAN", "program": "dft", "energy_above_hull_meV_per_atom": 66, "magnetic_order": "none"}, "notes_on_the_results": {"notes": ["The valence band comes within 0.02 eV of its top at Γ too.", "Three bands meet at the valence top.", "The gap of these bands, 0.72 eV, is well under HSE06's with spin–orbit coupling, 1.57, so their edges may be other states than the real ones, or have other shapes.", "The remaining notes are on the crystal's structure and ground state.", "At its size, the gap in r²SCAN is typically 20 to 40% too narrow, by our tests, and can be under half the real one."], "on_the_method": {"known_error": "We have no test on bands as narrow as its holes', whose masses depend strongly on the functional, and whose real carriers often hop as small polarons."}}, "run_times": {"this_property": ["r²SCAN single point with band energies, 6 runs (29 atoms, 4×4×4 k-mesh): from 13 s (bands at 15 k-points) to 81 s (bands at 320 k-points) on 16 vCPUs (AMD EPYC), summing to 4.1 min.", "BoltzTraP2, band interpolation and Boltzmann transport (29 atoms, 4 bands, 86 irreducible k-points): 4 s on 4 vCPUs (AMD EPYC).", "Together these used 66 vCPU-minutes."]}}